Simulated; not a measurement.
{"formula": "Li2ZnSnS4", "space_group": "Pc", "property": "Seebeck coefficient against doping and temperature", "of": {"carriers": "holes"}, "method": {"name": "Boltzmann equation at a constant relaxation time, on HSE06's bands with spin–orbit coupling, as our own script fitted them to its levels and r²SCAN's", "program": "The DFT code and BoltzTraP2 26.3.1", "known_error": "In our only tests with gaps over 1 eV in r²SCAN, on three oxides and TiCoSb, whose gaps reach 2.2 eV, it fell short of all 14 measured coefficients, typically by a third."}, "notes": ["BoltzTraP2 interpolated the bands from 175 k-points that symmetry leaves distinct, and misses further points near the edges by about 2 meV.", "Each mass is that of one parabolic band with as many holes and the same conductivity or Seebeck coefficient.", "The values without an axis are for grains of all orientations side by side. In so low a symmetry the axes are the conductivity's principal ones, which are found anew at each doping and temperature.", "While one sign of carrier conducts, the coefficient depends on how the relaxation time changes with energy, and not on its length. The second set of values has scattering in proportion to the density of states, which in doped crystals missed measurements by more, nearly always falling short, and sometimes had the wrong sign.", "Doping only moves the Fermi level in the static crystal's bands, which is crude at 10²¹ per cm³. Phonon drag and polarons are left out, and whether the crystal can be so doped or so heated isn't calculated.", "The remaining notes are on the crystal's structure and ground state.", "The gap in r²SCAN is typically 20 to 30% too narrow, by our tests."], "values": {"net_doping_per_cm3": [1e+18, 1e+19, 1e+20, 1e+21], "seebeck_coefficient_microvolt_per_K": {"300 K": [549, 355, 186, 77], "600 K": [680, 483, 292, 128], "900 K": [741, 543, 347, 164]}, "seebeck_coefficient_with_scattering_by_density_of_states_microvolt_per_K": {"300 K": [450, 257, 101, 35], "600 K": [578, 381, 197, 65], "900 K": [651, 453, 260, 96]}, "seebeck_coefficient_by_axis_microvolt_per_K": {"best conducting": {"300 K": [523, 328, 162, 69], "600 K": [655, 458, 269, 142], "900 K": [721, 523, 328, 178]}, "second": {"300 K": [584, 389, 212, 82], "600 K": [704, 506, 312, 116], "900 K": [760, 561, 364, 151]}, "third": {"300 K": [571, 376, 202, 80], "600 K": [692, 494, 301, 125], "900 K": [744, 546, 349, 160]}}, "conductivity_over_relaxation_time_1e18_per_ohm_m_s": {"300 K": [0.022, 0.21, 2.0, 17], "600 K": [0.018, 0.18, 1.8, 16], "900 K": [0.016, 0.16, 1.5, 14]}, "conductivity_over_relaxation_time_by_axis_1e18_per_ohm_m_s": {"best conducting": {"300 K": [0.034, 0.33, 2.8, 18], "600 K": [0.023, 0.23, 2.2, 18], "900 K": [0.018, 0.18, 1.7, 16]}, "second": {"300 K": [0.017, 0.17, 1.7, 18], "600 K": [0.018, 0.18, 1.8, 17], "900 K": [0.017, 0.17, 1.7, 14]}, "third": {"300 K": [0.014, 0.14, 1.4, 15], "600 K": [0.014, 0.14, 1.4, 13], "900 K": [0.012, 0.12, 1.2, 11]}}, "fermi_level_below_the_valence_band_top_eV": {"300 K": [-0.09, -0.03, 0.04, 0.17], "600 K": [-0.26, -0.14, -0.02, 0.15], "900 K": [-0.46, -0.28, -0.1, 0.11]}, "conductivity_mass_in_electron_masses": {"300 K": [1.3, 1.3, 1.4, 1.6], "600 K": [1.5, 1.6, 1.6, 1.8], "900 K": [1.8, 1.8, 1.8, 2.0]}, "seebeck_mass_in_electron_masses": {"300 K": [1.5, 1.6, 1.8, 2.7], "600 K": [2.1, 2.1, 2.2, 2.5], "900 K": [2.3, 2.3, 2.3, 2.3]}, "highest_power_factor_over_relaxation_time_1e10_W_per_m_K2_s": {"300 K": 10, "600 K": 26, "900 K": 37}, "doping_at_that_power_factor_per_cm3": {"300 K": 9e+20, "600 K": 8e+20, "900 K": 1e+21}, "seebeck_coefficient_at_that_power_factor_microvolt_per_K": {"300 K": 83, "600 K": 143, "900 K": 167}, "with_a_coefficient_of_at_least_100_microvolt_per_K": {"highest_power_factor_over_relaxation_time_1e10_W_per_m_K2_s": {"300 K": 9.9}, "doping_at_that_power_factor_per_cm3": {"300 K": 5e+20}, "seebeck_coefficient_at_that_power_factor_microvolt_per_K": {"300 K": 101}}, "gap_of_these_bands_eV": 3.35}, "structure": {"cell": {"a": 6.393, "b": 6.734, "c": 10.211, "beta": 128.72}, "sites": [["Li", "2a", 0, 0.1633, 0], ["Li", "2a", 0.253, 0.3346, 0.7535], ["Zn", "2a", 0.7475, 0.3263, 0.2506], ["Sn", "2a", 0.4989, 0.1724, 0.5024], ["S", "2a", 0.116, 0.1799, 0.4964], ["S", "2a", 0.3832, 0.3271, 0.2529], ["S", "2a", 0.6262, 0.1657, 0.0087], ["S", "2a", 0.866, 0.3446, 0.7487]], "relaxed_in": "r²SCAN", "starting_structure": "a calculated one from the Materials Project"}, "ground_state": {"method": "r²SCAN", "program": "dft", "energy_above_hull_meV_per_atom": 0, "magnetic_order": "none"}, "notes_on_the_results": {"notes": ["The bands are r²SCAN's, corrected by a fit to HSE06's own levels at 37 k-points. Near the edges the fit misses a point that is left out of it by about 2 meV, on average.", "The bands have a gap of 3.35 eV, against a gap of 2.72 eV in r²SCAN with spin–orbit coupling.", "Within 0.3 eV of their top, the valence bands have maxima at Γ (one valley), at Γ (one valley, 0.06 eV lower) and at Γ (one valley, 0.14 eV lower).", "The highest power factor is sought among the dopings of 10¹⁷ to 10²¹ per cm³ that give the coefficient the carriers' own sign, and leave the Fermi level within 0.5 eV of the gap. At 300 K its coefficient is under 100 μV/K in size, so the carriers' own conduction of heat would leave a poor thermoelectric."]}, "run_times": {"this_property": ["r²SCAN+SOC single point with band energies, 6 runs (16 atoms, 36 k-points): from 8 s (bands at 6 k-points) to 40 s (bands at 115 k-points) on 16 vCPUs, summing to 2.4 min.", "Gaussian-process model of a hybrid's correction to the bands, 3 runs: 2 s each on 4 vCPUs (AMD EPYC), summing to 6 s.", "HSE06+SOC single point with band energies, 2 runs (16 atoms, 12 k-points, light settings): 87 s (bands at 13 k-points) and 2.0 min (bands at 18 k-points) on 16 vCPUs (AMD EPYC).", "BoltzTraP2, band interpolation and Boltzmann transport (16 atoms, 22 bands, 175 irreducible k-points): 4 s on 4 vCPUs (AMD EPYC).", "BoltzTraP2, band interpolation and search for valleys (16 atoms, 22 bands, 175 irreducible k-points): 2 s on 4 vCPUs (AMD EPYC).", "Together these used 94 vCPU-minutes."]}}